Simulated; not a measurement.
{"formula": "Be(H2PO2)2", "space_group": "P4_12_12", "property": "Seebeck coefficient against doping and temperature", "of": {"carriers": "holes"}, "method": {"name": "Boltzmann equation at a constant relaxation time, on r²SCAN's bands with spin–orbit coupling and without rVV10", "program": "The DFT code and BoltzTraP2 26.3.1", "known_error": "In our only tests with gaps over 1 eV in r²SCAN, on three oxides and TiCoSb, whose gaps reach 2.2 eV, it fell short of all 14 measured coefficients, typically by a third. Our checks add no k-points between the lines that a note describes, so a value can occasionally be off by several times what they show, above all where many bands cross near an edge, as in a supercell."}, "notes": ["Each mass is that of one parabolic band with as many holes and the same conductivity or Seebeck coefficient.", "The values without an axis are for grains of all orientations side by side.", "While one sign of carrier conducts, the coefficient depends on how the relaxation time changes with energy, and not on its length. The second set of values has scattering in proportion to the density of states, which in doped crystals missed measurements by more, nearly always falling short, and sometimes had the wrong sign.", "The highest power factor is sought among the dopings of 10¹⁷ to 10²¹ per cm³ that give the coefficient the carriers' own sign, and leave the Fermi level within 0.5 eV of the gap.", "Doping only moves the Fermi level in the static crystal's bands, which is crude at 10²¹ per cm³. Phonon drag and polarons are left out, and whether the crystal can be so doped or so heated isn't calculated.", "The remaining notes are on the crystal's structure and ground state.", "The gap in r²SCAN+rVV10 is typically 20 to 30% too narrow, by our tests."], "structure": {"cell": {"a": 4.998, "c": 19.024}, "sites": [["Be", "4a", 0.01, 0.01, 0], ["H", "8b", 0.0075, 0.1623, 0.1851], ["H", "8b", 0.018, 0.4378, 0.3543], ["P", "8b", 0.0036, 0.4411, 0.1752], ["O", "8b", 0.0565, 0.2197, 0.9362], ["O", "8b", 0.0617, 0.7113, 0.9715]], "relaxed_in": "r²SCAN+rVV10", "starting_structure": "a measured one from the Crystallography Open Database"}, "values": {"net_doping_per_cm3": [1e+18, 1e+19, 1e+20, 1e+21], "seebeck_coefficient_microvolt_per_K": {"300 K": [703, 505, 308, 124], "600 K": [768, 569, 371, 174], "900 K": [799, 600, 402, 204]}, "seebeck_coefficient_with_scattering_by_density_of_states_microvolt_per_K": {"300 K": [666, 468, 271, 91], "600 K": [737, 538, 341, 148], "900 K": [776, 578, 380, 184]}, "seebeck_coefficient_by_axis_microvolt_per_K": {"a": {"300 K": [717, 518, 321, 134], "600 K": [776, 577, 379, 180], "900 K": [811, 613, 414, 217]}, "c": {"300 K": [null, null, null, null], "600 K": [null, null, null, null], "900 K": [null, null, null, null]}}, "conductivity_over_relaxation_time_1e18_per_ohm_m_s": {"300 K": [null, null, null, null], "600 K": [null, null, null, null], "900 K": [null, null, null, null]}, "conductivity_over_relaxation_time_by_axis_1e18_per_ohm_m_s": {"a": {"300 K": [0.0027, 0.027, 0.27, 2.8], "600 K": [0.0024, 0.024, 0.24, 2.3], "900 K": [0.0021, 0.021, 0.21, 1.9]}, "c": {"300 K": [null, null, null, null], "600 K": [null, null, null, null], "900 K": [null, null, null, null]}}, "fermi_level_below_the_valence_band_top_eV": {"300 K": [-0.15, -0.09, -0.03, 0.05], "600 K": [-0.36, -0.24, -0.12, 0.02], "900 K": [-0.58, -0.4, -0.22, -0.03]}, "conductivity_mass_in_electron_masses": {"300 K": [null, null, null, null], "600 K": [null, null, null, null], "900 K": [null, null, null, null]}, "seebeck_mass_in_electron_masses": {"300 K": [5.1, 5.1, 5.0, 4.7], "600 K": [4.2, 4.2, 4.1, 3.8], "900 K": [3.5, 3.5, 3.5, 3.3]}, "highest_power_factor_over_relaxation_time_1e10_W_per_m_K2_s": {"300 K": null, "600 K": null, "900 K": null}, "doping_at_that_power_factor_per_cm3": {"300 K": null, "600 K": null, "900 K": null}, "seebeck_coefficient_at_that_power_factor_microvolt_per_K": {"300 K": null, "600 K": null, "900 K": null}, "gap_of_these_bands_eV": 6.5}, "ground_state": {"method": "r²SCAN+rVV10", "program": "dft", "energy_above_hull_meV_per_atom": 32, "magnetic_order": "none"}, "notes_on_the_results": {"notes": ["The bands have a gap of 6.50 eV, against a gap of 6.50 eV without spin–orbit coupling.", "The sums count the calculated bands' states within 1.2 eV of the band edges, with BoltzTraP2's limit on the Fermi function's argument (fd._FD_XMAX) set to 60. For the second set, our script finds the mean squared velocity at each energy in bins of 0.005 meV, on up to eight randomly shifted k-meshes.", "BoltzTraP2 interpolated the bands from 387 k-points that symmetry leaves distinct, and misses further points near the edges by about 1 meV. The crystal's lattice planes lie up to 19.0 Å apart, so each k-point near a band edge was put on a line of 16 across the zone, at right angles to those planes. As a check, the sums were repeated with lines of half as many, and with a Fourier series that is smoother from one line to the next, each time with other random shifts. That changes the given tables of Seebeck coefficients and conductivities by 2% or less, with a coefficient's size taken as at least 86 μV/K and at most 500. Any that it changes by over 5%, or doesn't give, is null, as is an axis's coefficient wherever its conductivity is. So is any mass or power factor that rests on one, or itself changes by over 10%, or whose best doping isn't settled.", "The remaining notes are on the crystal's structure and ground state.", "Its volume ends 6% smaller than in the measured structure from which it began. The calculation leaves out thermal and zero-point expansion."]}, "run_times": {"this_property": ["r²SCAN single point (44 atoms, 32 k-points): 18 s on 4 vCPUs (AMD EPYC).", "r²SCAN single point (44 atoms, 98 k-points): 16 s on 16 vCPUs (AMD EPYC).", "r²SCAN single point with band energies (44 atoms, 32 k-points, bands at 26 k-points): 21 s on 16 vCPUs (AMD EPYC).", "r²SCAN single point with band energies (44 atoms, 32 k-points, bands at 3 k-points): 21 s on 4 vCPUs (AMD EPYC).", "r²SCAN+SOC single point with band energies, 3 runs (44 atoms, 32 k-points): from 21 s (bands at 20 k-points) to 1.7 min (bands at 70 k-points) on 16 vCPUs, summing to 3.3 min.", "r²SCAN+SOC single point with band energies, 2 runs (44 atoms, 32 k-points): 4.3 min (bands at 168 k-points) and 6.9 min (bands at 167 k-points) on 16 vCPUs (Intel Xeon).", "BoltzTraP2, band interpolation and Boltzmann transport, 3 runs (44 atoms, 56 bands): from 62 s (215 irreducible k-points) to 97 s (387 irreducible k-points) on 4 vCPUs (AMD EPYC), summing to 4.2 min.", "Together these used 4.3 vCPU-hours."]}}